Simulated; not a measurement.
{"formula": "AgHfSi2O7", "space_group": "C2", "property": "infrared spectrum", "method": {"name": "r²SCAN, from the harmonic vibrations at Γ and the Born charges, with those charges from Berry phases, and with the electronic permittivity in HSE06", "program": "dft", "known_error": "In our tests of r²SCAN on 200 measured infrared and Raman lines of 41 crystals, half of the frequencies were within 1.6% and nine in ten within 7%, soft ones worst, but no intensity was compared with a measurement; none of those tests was on a magnet."}, "notes": ["In our tests HSE06's electronic permittivity was 5% below the measured one in MnO, and 7 to 25% below PBEsol+U's in four oxides.", "By symmetry, the optical modes are 14A + 16B, seen in both Raman and infrared spectra.", "Only a few kinds of bond are examined in naming a mode's motion, so it may also stretch others.", "The lines are at their harmonic, transverse frequencies. Stability away from Γ wasn't calculated. Intensities are areas, averaged over directions and for a mole of the formula as it's written. A relative one has the largest as 100. Brackets give the direction of the field that is absorbed. Only the main shares of the kinetic energy are given.", "The values leave out spin–orbit coupling.", "The remaining notes are on the crystal's structure and ground state.", "r²SCAN can choose the wrong magnetic order, or give one to a crystal that really has none."], "caution": "Some of these results are doubtful; see the notes after them.", "values": {"infrared_active_lines": 30, "strongest_line_cm-1": 869, "its_intensity_km_per_mol": 2255, "total_intensity_km_per_mol": 11210, "highest_polar_longitudinal_frequency_cm-1": 1126, "lines": [{"frequency_cm-1": 26, "symmetry": "B (⊥ b)", "relative_intensity": 5, "raman_active": true, "kinetic_energy": "Ag 73%"}, {"frequency_cm-1": 113, "symmetry": "B (⊥ b)", "relative_intensity": 0, "raman_active": true, "kinetic_energy": "Ag 45%, Hf 32%, O 17%"}, {"frequency_cm-1": 129, "symmetry": "A (∥ b)", "relative_intensity": 0, "raman_active": true, "kinetic_energy": "O 80%", "motion": "bends Si₂O₇ groups"}, {"frequency_cm-1": 145, "symmetry": "B (⊥ b)", "relative_intensity": 10, "raman_active": true, "kinetic_energy": "O 73%"}, {"frequency_cm-1": 146, "symmetry": "A (∥ b)", "relative_intensity": 0, "raman_active": true, "kinetic_energy": "Ag 50%, O 24%, Hf 19%"}, {"frequency_cm-1": 179, "symmetry": "B (⊥ b)", "relative_intensity": 6, "raman_active": true, "kinetic_energy": "O 53%, Hf 29%"}, {"frequency_cm-1": 192, "symmetry": "B (⊥ b)", "relative_intensity": 4, "raman_active": true, "kinetic_energy": "O 79%", "motion": "turns Si₂O₇ groups"}, {"frequency_cm-1": 209, "symmetry": "A (∥ b)", "relative_intensity": 8, "raman_active": true, "kinetic_energy": "O 76%, Hf 18%"}, {"frequency_cm-1": 257, "symmetry": "A (∥ b)", "relative_intensity": 9, "raman_active": true, "kinetic_energy": "O 69%, Ag 20%"}, {"frequency_cm-1": 261, "symmetry": "B (⊥ b)", "relative_intensity": 21, "raman_active": true, "kinetic_energy": "O 63%"}, {"frequency_cm-1": 325, "symmetry": "B (⊥ b)", "relative_intensity": 3, "raman_active": true, "kinetic_energy": "O 95%", "motion": "bends Si₂O₇ groups"}, {"frequency_cm-1": 342, "symmetry": "A (∥ b)", "relative_intensity": 0, "raman_active": true, "kinetic_energy": "O 92%", "motion": "bends Si₂O₇ groups"}, {"frequency_cm-1": 346, "symmetry": "B (⊥ b)", "relative_intensity": 6, "raman_active": true, "kinetic_energy": "O 81%"}, {"frequency_cm-1": 367, "symmetry": "A (∥ b)", "relative_intensity": 19, "raman_active": true, "kinetic_energy": "O 85%", "motion": "bends Si₂O₇ groups"}, {"frequency_cm-1": 384, "symmetry": "B (⊥ b)", "relative_intensity": 4, "raman_active": true, "kinetic_energy": "O 68%, Si 27%", "motion": "bends Si₂O₇ groups"}, {"frequency_cm-1": 433, "symmetry": "A (∥ b)", "relative_intensity": 0, "raman_active": true, "kinetic_energy": "O 90%", "motion": "bends Si₂O₇ groups"}, {"frequency_cm-1": 436, "symmetry": "B (⊥ b)", "relative_intensity": 21, "raman_active": true, "kinetic_energy": "O 82%, Si 16%", "motion": "bends Si₂O₇ groups"}, {"frequency_cm-1": 479, "symmetry": "A (∥ b)", "relative_intensity": 5, "raman_active": true, "kinetic_energy": "O 58%, Si 39%", "motion": "bends Si₂O₇ groups"}, {"frequency_cm-1": 483, "symmetry": "B (⊥ b)", "relative_intensity": 7, "raman_active": true, "kinetic_energy": "O 60%, Si 36%", "motion": "bends Si₂O₇ groups"}, {"frequency_cm-1": 505, "symmetry": "A (∥ b)", "relative_intensity": 2, "raman_active": true, "kinetic_energy": "O 74%, Si 24%", "motion": "bends Si₂O₇ groups"}, {"frequency_cm-1": 521, "symmetry": "A (∥ b)", "relative_intensity": 13, "raman_active": true, "kinetic_energy": "O 78%, Si 22%", "motion": "bends Si₂O₇ groups"}, {"frequency_cm-1": 557, "symmetry": "B (⊥ b)", "relative_intensity": 26, "raman_active": true, "kinetic_energy": "O 68%, Si 30%", "motion": "bends Si₂O₇ groups"}, {"frequency_cm-1": 700, "symmetry": "A (∥ b)", "relative_intensity": 12, "raman_active": true, "kinetic_energy": "Si 61%, O 39%", "motion": "stretches Si–O symmetrically"}, {"frequency_cm-1": 846, "symmetry": "B (⊥ b)", "relative_intensity": 56, "raman_active": true, "kinetic_energy": "O 71%, Si 28%", "motion": "stretches Si–O"}, {"frequency_cm-1": 869, "symmetry": "B (⊥ b)", "relative_intensity": 100, "raman_active": true, "kinetic_energy": "O 70%, Si 30%", "motion": "stretches Si–O"}, {"frequency_cm-1": 875, "symmetry": "A (∥ b)", "relative_intensity": 45, "raman_active": true, "kinetic_energy": "O 66%, Si 34%", "motion": "stretches Si–O antisymmetrically"}, {"frequency_cm-1": 918, "symmetry": "A (∥ b)", "relative_intensity": 14, "raman_active": true, "kinetic_energy": "O 64%, Si 36%", "motion": "stretches Si–O"}, {"frequency_cm-1": 961, "symmetry": "B (⊥ b)", "relative_intensity": 23, "raman_active": true, "kinetic_energy": "O 74%, Si 26%", "motion": "stretches Si–O antisymmetrically"}, {"frequency_cm-1": 1010, "symmetry": "A (∥ b)", "relative_intensity": 45, "raman_active": true, "kinetic_energy": "O 80%, Si 20%", "motion": "stretches Si–O"}, {"frequency_cm-1": 1080, "symmetry": "B (⊥ b)", "relative_intensity": 31, "raman_active": true, "kinetic_energy": "O 84%, Si 16%", "motion": "stretches Si–O antisymmetrically"}]}, "structure": {"cell": {"a": 6.818, "b": 8.541, "c": 4.752, "beta": 103.63}, "sites": [["Ag", "2a", 0, 0, 0], ["Hf", "2a", 0, 0.617, 0], ["Si", "4c", 0.204, 0.2898, 0.414], ["O", "2b", 0, 0.229, 0.5], ["O", "4c", 0.1215, 0.8006, 0.2857], ["O", "4c", 0.1699, 0.4562, 0.2519], ["O", "4c", 0.2444, 0.6532, 0.8011]], "relaxed_in": "r²SCAN", "starting_structure": "a calculated one from the Open Quantum Materials Database"}, "ground_state": {"method": "r²SCAN", "program": "dft", "energy_above_hull_meV_per_atom": 63, "magnetic_order": "antiferromagnetic"}, "notes_on_the_results": {"notes": ["The Born charges, as means over directions and each element's atoms, are 2.49 for Ag, 5.15 for Hf, 3.89 for Si and −2.20 for O. A line's dipole needn't follow from the mean Born charges, since their principal values run from 1.83 to 2.88 for Ag, from 3.83 to 5.93 for Hf, from 3.07 to 4.80 for Si and from −3.80 to −1.01 for O.", "The polar mode at 26 cm⁻¹ is so soft that a small error in the forces would move it far.", "The remaining notes are on the crystal's structure and ground state.", "Without a U, the gap in r²SCAN of a compound with moments on an open d shell can be several times too narrow."]}, "run_times": {"this_property": ["r²SCAN finite-difference Γ-point phonons with their ground state, 2 runs (22 atoms, spin-polarised): 10 min (90 k-points) and 47 min (324 k-points) on 16 vCPUs (Intel Xeon).", "r²SCAN single point with Berry-phase polarisation, 34 runs (22 atoms, 240 k-points, spin-polarised): 40 s to 4.2 min each on 16 vCPUs (Intel Xeon), summing to 60 min.", "HSE06 single point (22 atoms, 36 k-points, spin-polarised): 1.9 min on 16 vCPUs (Intel Xeon).", "HSE06 DFPT permittivity and Born charges with their ground state (22 atoms, 36 k-points, further k-points of its own for the field's response, spin-polarised): 21 min on 32 vCPUs (Intel Xeon).", "Together these used 43 vCPU-hours."]}}